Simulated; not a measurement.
{"formula": "SrMgZrPt2", "space_group": "I-4m2", "property": "plasma frequency and Fermi velocity", "method": {"name": "r²SCAN", "program": "The DFT code and BoltzTraP2 26.3.1", "known_error": "In our tests on 28 metals, its plasma frequencies missed the measured ones by 13% in the median and were mostly too high, most of all in the magnets Fe and FeSn, at 1.7 and 2.6 times the measured."}, "notes": ["BoltzTraP2 interpolated the bands from 180 irreducible k-points. The sums over the Fermi surface are at 300 K, without spin–orbit coupling. The plasma frequency is Drude's, unscreened. All electrons are taken to have one mean free path λ, which isn't calculated. Correlations that make electrons heavier are left out."], "values": {"plasma_frequency_eV": 3.21, "rms_fermi_velocity_1e5_m_per_s": 3.5, "resistivity_times_mean_free_path_1e-16_ohm_m2": 18.0, "lowest_plasma_frequency_eV": 3.02, "highest_plasma_frequency_eV": 3.3, "resistivity_times_mean_free_path_along_best_axis_1e-16_ohm_m2": 17.0, "resistivity_times_mean_free_path_along_worst_axis_1e-16_ohm_m2": 20.5}, "structure": {"cell": {"a": 4.393, "c": 11.767}, "sites": [["Sr", "2a", 0, 0, 0], ["Mg", "2c", 0, 0.5, 0.25], ["Zr", "2d", 0, 0.5, 0.75], ["Pt", "4e", 0, 0, 0.385]], "relaxed_in": "r²SCAN", "starting_structure": "a calculated one from the Alexandria database"}, "ground_state": {"method": "r²SCAN", "program": "dft", "energy_above_hull_meV_per_atom": 87, "magnetic_order": "none"}, "notes_on_the_results": {"notes": ["The plasma frequency is 3.30 eV in the ab plane and 3.02 along c, with a root mean square of 3.21. On their own k-mesh, these sums have 0.73 states per eV and atom at the Fermi level.", "The resistivity times λ is 17.0 × 10⁻¹⁶ Ω m² in the ab plane and 20.5 along c, with a harmonic mean of 18.0."]}, "run_times": {"this_property": ["r²SCAN single point with band energies, 3 runs (5 atoms, 400 k-points): from 22 s (bands at 87 k-points) to 45 s (bands at 320 k-points) on 4 vCPUs (Intel Xeon), summing to 99 s.", "BoltzTraP2, band interpolation and Boltzmann transport, 2 runs (5 atoms, 3 bands): 4 s (87 irreducible k-points) and 5 s (180 irreducible k-points) on 4 vCPUs (AMD EPYC).", "Together these used 7.2 vCPU-minutes."]}}